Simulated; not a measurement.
{"formula": "AgSeF6", "space_group": "Fm-3m", "property": "plasma frequency and Fermi velocity", "method": {"name": "r²SCAN", "program": "The DFT code and BoltzTraP2 26.3.1", "known_error": "In our tests on 28 metals, its plasma frequencies missed the measured ones by 13% in the median and were mostly too high, most of all in the magnets Fe and FeSn, at 1.7 and 2.6 times the measured."}, "notes": ["BoltzTraP2 interpolated the bands from 56 irreducible k-points. The sums over the Fermi surface are at 300 K, without spin–orbit coupling. The plasma frequency is Drude's, unscreened. All electrons are taken to have one mean free path λ, which isn't calculated. Correlations that make electrons heavier are left out."], "caution": "The crystal's structure or ground state is in some doubt; see the notes after the results.", "structure": {"cell": {"a": 8.286}, "sites": [["Ag", "4a", 0, 0, 0], ["Se", "4b", 0.5, 0.5, 0.5], ["F", "24e", 0.2749, 0, 0]], "relaxed_in": "r²SCAN", "starting_structure": "a calculated one, made by putting other elements into a structure from the Materials Project or the Crystallography Open Database and relaxing it with the learned potential PET-OMat"}, "values": {"plasma_frequency_eV": 2.68, "rms_fermi_velocity_1e5_m_per_s": 5.62, "resistivity_times_mean_free_path_1e-16_ohm_m2": 38.4}, "ground_state": {"method": "r²SCAN", "program": "dft", "energy_above_hull_meV_per_atom": 74, "magnetic_order": "none"}, "notes_on_the_results": {"notes": ["On their own k-mesh, these sums have 0.15 states per eV and atom at the Fermi level.", "The remaining notes are on the crystal's structure and ground state.", "In our runs, under 1% of the halogen-rich crystals that began from a measured structure were metals without moments. So the real crystal may distort, split its valences or take moments, and have a gap, though HSE06 seldom opened one in such a metal's own structure."]}, "run_times": {"this_property": ["r²SCAN single point with band energies, 2 runs (8 atoms, 7×7×7 k-mesh): 9 s (bands at 29 k-points) and 10 s (bands at 56 k-points) on 4 vCPUs (AMD EPYC).", "r²SCAN single point with band energies (8 atoms, 7×7×7 k-mesh, bands at 320 k-points): 8 s on 16 vCPUs (AMD EPYC).", "BoltzTraP2, band interpolation and Boltzmann transport, 2 runs (8 atoms, 1 band): 3 s (29 irreducible k-points) and 3 s (56 irreducible k-points) on 4 vCPUs (AMD EPYC).", "Together these used 3.8 vCPU-minutes."]}}